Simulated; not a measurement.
{"formula": "YB4", "space_group": "P4/mbm", "property": "relaxed structure and ground state", "method": {"name": "BLYP", "program": "dft", "in_general": "The crystal is relaxed with density functional theory in a plane-wave PAW code, using BLYP, a GGA functional, with spin. DFT starts from a learned potential's guess (PET-MAD or PET-OMat) where that lies near the starting structure, and from the starting structure too where the guess goes far. A few collinear magnetic orders are tried wherever a moment survives, and the relaxation keeps the starting symmetry unless such an order lowers it. All this is at 0 K, for perfectly ordered crystals, without zero-point energy, spin–orbit coupling, a Hubbard U or long-range dispersion forces."}, "values": {"volume_Å3_per_atom": 10.37, "density_g_per_cm3": 4.23, "formation_energy_eV_per_atom": -0.586, "band_gap_eV": 0.0, "magnetic_order": "none"}, "structure": {"cell": {"a": 7.148, "c": 4.062}, "sites": [["Y", "4g", 0.1803, 0.6803, 0], ["B", "4e", 0, 0, 0.203], ["B", "4h", 0.4127, 0.9127, 0.5], ["B", "8j", 0.0382, 0.1757, 0.5]], "relaxed_in": "BLYP", "starting_structure": "a calculated one from the Materials Project", "before_relaxation": {"space_group": "P4/mbm", "cell": {"a": 7.104, "c": 4.019}, "sites": [["Y", "4g", 0.1823, 0.6823, 0], ["B", "4e", 0, 0, 0.203], ["B", "4h", 0.4128, 0.9128, 0.5], ["B", "8j", 0.0383, 0.1758, 0.5]]}}, "notes_on_the_results": {"notes": ["Relaxed YB₄: space group P4/mbm, 20 atoms in the primitive cell, 10.37 Å³ per atom, 4.23 g/cm³", "Neighbours: Y has 18 B at 2.75 to 3.11 Å and 5 Y (1 at 3.64 and 4 at 3.71 Å). B1 has 5 B (1 at 1.65 and 4 at 1.76 Å) and 4 Y at 2.75 Å. B2 has 3 B (2 at 1.73 and 1 at 1.76 Å) and 6 Y (4 at 2.87 and 2 at 3.11 Å). B3 has 5 B (1 at 1.73, 2 at 1.76 and 2 at 1.82 Å) and 4 Y (2 at 2.76 and 2 at 2.86 Å).", "Formation energy: −0.586 eV per atom, from hcp Y (space group P6_3/mmc) and α-rhombohedral B (space group R-3m).", "Magnetism: no moments survive from a start with parallel spins.", "Band gap (BLYP): none, so it is a metal. Its electrons could fill whole bands, but these overlap the next by at least 0.70 eV. The density of states at the Fermi level, averaged over about 0.1 eV, is 0.10 per eV per atom."]}, "run_times": {"this_calculation": ["BLYP single point, 4 runs (20 atoms): from 5 s (160 k-points, light settings) to 13 s (160 k-points, spin-polarised, light settings) on 4 vCPUs, summing to 32 s.", "BLYP relaxation (20 atoms, 180 k-points, 6 steps): 4 s on 16 vCPUs (AMD EPYC).", "BLYP single point with band energies (20 atoms, 216 k-points, bands at 128 k-points): 5 s on 16 vCPUs (AMD EPYC).", "Together these used 4.5 vCPU-minutes."]}}